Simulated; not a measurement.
{"formula": "MgWRu2", "space_group": "Fm-3m", "property": "optical response and colour of a metal", "method": {"name": "r²SCAN", "program": "dft", "known_error": "In our tests on 21 metals, its reflectance near 633 nm missed the measured one by 4 percentage points in the median, but by 19 to 28 in copper, TiN and AuAl₂, and in an earlier test by 38 in VN."}, "notes": ["The spectrum is that of independent particles, without local fields or spin–orbit coupling. The free electrons' damping isn't calculated, but taken as 0.1 eV. The transitions between bands are smeared by 0.1 eV, and their lifetimes, which would smooth peaks and dips, are left out.", "A reflectance is a flat surface's at normal incidence, and the colour is that of its mirror reflection in daylight. They and ε are means over polarisations. The film is free-standing and has that mean ε, and the sunlight is AM1.5G. The sphere is far smaller than the wavelength, and a value for a range is a mean over photon energy.", "The lowest plasmon is taken as the first energy at which ε₁ rises through zero with an ε₂ under 2, or under 5 if that zero is sharp. The strongest peak of energy loss can lie far higher. Over 8 eV ε₁ often grazes zero, so the plasmon can be many eV wide, and another zero could have counted. Its energy hasn't been tested against measurement."], "structure": {"cell": {"a": 6.145}, "sites": [["Mg", "4a", 0, 0, 0], ["W", "4b", 0.5, 0.5, 0.5], ["Ru", "8c", 0.25, 0.25, 0.25]], "relaxed_in": "r²SCAN", "starting_structure": "a calculated one from the Materials Project"}, "values": {"unscreened_plasma_energy_of_free_electrons_eV": 2.26, "lowest_plasmon_eV": 20.41, "interband_onset_eV": null, "reflectance_percent": {"450 nm": 64, "550 nm": 59, "633 nm": 57, "650 nm": 57}, "permittivity_at_633_nm": {"ε1": 26, "ε2": 33}, "interband_ε2": {"0.5 eV": 16, "0.75 eV": 26, "1 eV": 28, "1.25 eV": 25, "1.5 eV": 29, "2 eV": 34, "3 eV": 41, "5 eV": 10}, "colour_CIELAB": {"L*": 81, "a*": 0, "b*": -4, "C*": 4}, "sunlight_absorbed_by_an_opaque_piece_percent": 42, "daylight_through_a_10_nm_film_percent": 10, "absorption_of_a_small_sphere_in_water_um2_per_um3": {"400 to 700 nm": 5.3, "700 to 1350 nm": 2.2}, "mean_interband_ε2_from_800_to_2500_nm": 25}, "ground_state": {"method": "r²SCAN", "program": "dft", "energy_above_hull_meV_per_atom": 0, "magnetic_order": "none"}, "notes_on_the_results": {"notes": ["The mean ε₁ first rises through zero at 0.33 eV, but with an ε₂ of 30 that is too damped to count as a plasmon. The lowest zero that is sharp, or has little loss, is the plasmon at 20.41 eV.", "Up to 8 eV, the mean ε₂ of the transitions between bands has a local peak of 45 at 2.8 eV. It is already over 1 at 0.3 eV, the lowest energy that is looked at, so no onset is given. A clear window, in which it stays under 1 just above the plasmon, is looked for only where the plasmon lies under 5 eV.", "The absorption of a small sphere of it in water has no strong, clear peak between 0.5 and 5 eV, but rises to 49 μm² per μm³ by 5 eV. The sphere's plasmon needs ε₁ near −3.5 and a small ε₂."]}, "run_times": {"this_property": ["r²SCAN single point with independent-particle optics (4 atoms, 1,024 k-points, 63 bands, k·p interpolation between the k-points): 21 s on 4 vCPUs (AMD EPYC)."]}}